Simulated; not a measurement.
{"formula": "C14H14O2S", "space_group": "Pc", "property": "spin–orbit splittings at the band edges", "method": {"name": "r²SCAN with spin–orbit coupling", "program": "dft", "known_error": "In our tests on 11 semiconductors with no atom heavier than tellurium, r²SCAN's split-off energies were typically 5% under the measured ones (in Carrier and Wei, arXiv:cond-mat/0403409), while its gaps are usually too narrow, and its spin splittings have had only one test against measurement (Sakano et al., arXiv:1205.3005)."}, "notes": ["The bands, and so the gap, were made self-consistent with spin–orbit coupling, with no atom moved.", "Coordinates of k are in the reciprocal axes of the conventional cell.", "The remaining notes are on the crystal's structure and ground state.", "In a crystal of molecules, the gap in r²SCAN+rVV10 was typically 35 to 45% narrower than by G₀W₀ in our tests."], "values": {"r²SCAN_gap_without_the_coupling_eV": 4.03, "r²SCAN_gap_with_the_coupling_eV": 4.03, "valence_top_at": "Γ", "conduction_bottom_at": "near k = (0.29, 0.46, −0.08)", "valence_spin_splitting_meV": 0, "valence_spin_splitting_coefficient_α_eV_Å": "under 0.05", "conduction_spin_splitting_meV": 0}, "structure": {"cell": {"a": 7.369, "b": 5.574, "c": 15.409, "beta": 116.84}, "sites": [["C", "2a", 0, 0.0057, 0], ["C", "2a", 0.0416, 0.1711, 0.4477], ["C", "2a", 0.0524, 0.0337, 0.5974], ["C", "2a", 0.1359, 0.3856, 0.4909], ["C", "2a", 0.1454, 0.2481, 0.6415], ["C", "2a", 0.1877, 0.4223, 0.5885], ["C", "2a", 0.4923, 0.1226, 0.9906], ["C", "2a", 0.5482, 0.3256, 0.9559], ["C", "2a", 0.5472, 0.0994, 0.0892], ["C", "2a", 0.5713, 0.1331, 0.2884], ["C", "2a", 0.6619, 0.5042, 0.0206], ["C", "2a", 0.6588, 0.2802, 0.1542], ["C", "2a", 0.717, 0.4816, 0.119], ["C", "2a", 0.7186, 0.2661, 0.2614], ["H", "2a", 0.0204, 0.1022, 0.1389], ["H", "2a", 0.1684, 0.5199, 0.4489], ["H", "2a", 0.1811, 0.2805, 0.7169], ["H", "2a", 0.2596, 0.4106, 0.1224], ["H", "2a", 0.4051, 0.0186, 0.4407], ["H", "2a", 0.4235, 0.2219, 0.2572], ["H", "2a", 0.5023, 0.345, 0.8787], ["H", "2a", 0.5008, 0.0597, 0.6144], ["H", "2a", 0.5495, 0.0511, 0.7619], ["H", "2a", 0.6265, 0.1273, 0.3669], ["H", "2a", 0.7081, 0.3371, 0.4951], ["H", "2a", 0.7491, 0.4477, 0.292], ["H", "2a", 0.8044, 0.3783, 0.6693], ["H", "2a", 0.9278, 0.1714, 0.9647], ["O", "2a", 0.1086, 0.2553, 0.2978], ["O", "2a", 0.9441, 0.1314, 0.8038], ["S", "2a", 0.9691, 0.1245, 0.3229]], "relaxed_in": "r²SCAN+rVV10", "starting_structure": "a measured one from the Crystallography Open Database"}, "ground_state": {"method": "r²SCAN+rVV10", "program": "dft", "energy_above_hull_meV_per_atom": 171, "magnetic_order": "none"}, "notes_on_the_results": {"notes": ["Without the coupling, neither edge is a threefold level that lies clear of the other bands, so no split-off energy is given.", "Spins at the valence edge: the band's two branches lie within 1 meV of each other. Near Γ they have no splitting that is linear in k, or one with a coefficient under 0.05 eV Å.", "Spins at the conduction edge: the band's two branches lie within 1 meV of each other. The edge is a valley away from the k-points at which time reversal makes them meet, so it has no linear coefficient.", "The remaining notes are on the crystal's structure and ground state.", "Its volume ends 5% smaller than in the measured structure from which it began. The calculation leaves out thermal and zero-point expansion."]}, "run_times": {"this_property": ["r²SCAN single point, 2 runs (62 atoms): 12 s (18 k-points) and 36 s (80 k-points) on 16 vCPUs (Intel Xeon).", "r²SCAN single point with band energies, 2 runs (62 atoms, 18 k-points): 23 s (bands at 34 k-points) and 33 s (bands at 49 k-points) on 16 vCPUs (Intel Xeon).", "r²SCAN+SOC single point with band energies (62 atoms, 18 k-points, with a search for the band edges over many further k-points): 2.9 min on 16 vCPUs (Intel Xeon).", "Together these used 74 vCPU-minutes."]}}